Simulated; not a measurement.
{"formula": "CuGaTeSe", "space_group": "Cc", "property": "point defect", "of": {"defect": "Ga vacancy"}, "method": {"name": "HSE06 supercell at one k-point, with the atoms held where r²SCAN+rVV10 left them after a search in PBEsol, and corrected for its size", "program": "VASP 6.6.1, with our DFT code for the band gap and the permittivities, and pydefect 0.10.1 for the correction"}, "notes": ["Charges from +1 to −3 were calculated, in a supercell of 48 atoms whose images lie 10.8 Å apart. There, at one mean-value k-point, away from Γ, VASP relaxed 30 defect structures with PBEsol, and then, with r²SCAN+rVV10, the best at each charge that the defect held. A relaxation stops, often at its first step in the second functional, once it is predicted to gain under 4 meV more in the first or 8 meV in the second, and that gain is counted. One that runs out of steps may have up to 50 meV left. The size correction (after Kumagai and Oba) uses a static permittivity of 12.4 to 13.5 by axis.", "At a charge of −1 or above, the vacancy's holes can bond the anions around it in many ways. So further starting structures brought those anions together, or moved one towards the empty site. The most promising new structures, if any, were also relaxed in r²SCAN+rVV10, and count where it finds them clearly lower. A still lower one isn't ruled out.", "The remaining notes are on the crystal's structure and ground state.", "r²SCAN+rVV10 puts Cu's and Ag's filled d levels too high, so such a compound's gap is typically 0.6 to 1.1 eV too narrow, and can close."], "caution": "Some of these results are doubtful; see the notes after them.", "structure": {"cell": {"a": 8.189, "b": 8.187, "c": 7.026, "beta": 125.01}, "sites": [["Cu", "4a", 0, 0.138, 0], ["Ga", "4a", 0.0242, 0.3854, 0.4995], ["Te", "4a", 0.1337, 0.1195, 0.7503], ["Se", "4a", 0.1417, 0.3725, 0.2492]], "relaxed_in": "r²SCAN+rVV10", "starting_structure": "a calculated one from the Open Quantum Materials Database"}, "values": {"host_band_gap_eV": 1.36, "stable_charges": [0, -1, -2, -3], "further_charges_may_be_stable": true, "transition_levels": [{"charges": "0/-1", "above_valence_band_eV": null, "below_conduction_band_eV": null}, {"charges": "-1/-2", "above_valence_band_eV": null, "below_conduction_band_eV": null}, {"charges": "-2/-3", "above_valence_band_eV": null, "below_conduction_band_eV": null}]}, "ground_state": {"method": "r²SCAN+rVV10", "program": "our DFT code", "energy_above_hull_meV_per_atom": 14, "magnetic_order": "none"}, "notes_on_the_results": {"notes": ["VASP then ran HSE06 on four of the defect's structures and on the perfect cell, with the atoms held. Those are the states that were stable in r²SCAN or might become so, and the hybrid hasn't tested any other charge. The valence-band top is the perfect cell's highest level, moved by r²SCAN's step from its k-point to the true top, and the gap of 1.4 eV is HSE06's by our DFT code. These values leave out spin–orbit coupling, which narrows the ground state's gap by 0.08 eV.", "A carrier is widely spread in the hybrid. In so small a cell its exchange with itself and the size correction then make its level too deep, so that isn't settled. In our tests such acceptors came out 0.15 to 0.35 eV deeper than measured.", "As the Fermi level rises through the gap, the defect's charge goes from 0 to −1, then −2, then −3. (0/−1) is shallow: no deeper state of its hole was found, and a hydrogen-like model with a calculated band mass of 0.41 free-electron masses binds it by roughly 0.035 eV. (−1/−2) isn't settled, and came out 0.39 eV above the valence-band top and 0.97 eV below the conduction-band bottom. (−2/−3) isn't settled, and came out 0.83 eV above the valence-band top and 0.53 eV below the conduction-band bottom. No positive state was found to be stable in the gap.", "Counting from the valence-band top, the study from r²SCAN+rVV10's energies, in the same gap, has (0/−1) shallow, about 0.035 eV from the valence-band top by a hydrogen-like model; (−1/−2) at 0.28 eV; (−2/−3) at 0.58 eV.", "At a charge of −3, its 2 nearest Se (at first 2.45 Å away) move about 0.1 Å inwards, and its 2 nearest Te (at first 2.62 Å away) move about 0.25 Å inwards. At a charge of −2, with one unpaired electron, its 2 nearest Se (at first 2.45 Å away) move about 0.1 Å inwards, and its 2 nearest Te (at first 2.62 Å away) move about 0.2 Å inwards. At a charge of −1, its 2 nearest Se (at first 2.45 Å away) move about 0.1 Å inwards, and its 2 nearest Te (at first 2.62 Å away) move about 0.2 Å inwards.", "In HSE06 some of the charge is in a band at a charge of 0, so that state is left out.", "At a charge of −1 and −2 a carrier has a wide orbital, which in so small a cell gains up to 0.11 eV too much by exchange with itself, so it may be bound that much less.", "These further numbers aren't settled. A state at a charge of 0 isn't counted, since some of the charge is in a band. If it is counted, then by HSE06's own states, at 0, −1, −2 and −3, (0/−1) lies 0.25 eV above the valence-band top. The energy of so spread a hole depends on the cell. At its one k-point, the perfect crystal's highest filled level lies 0.21 eV below the valence-band top, and the hole gains up to 0.11 eV by exchange with itself.", "The study in r²SCAN has these doubts, which the hybrid hasn't tested. With the Fermi level at the conduction-band bottom, Cu on Ga's site and a distant vacancy of Cu together cost 1.1 eV less, so there this vacancy may turn into such a pair."], "on_the_method": {"known_error": "This sort of defect wasn't checked systematically, but donors' levels deeper than 0.1 eV were 0.3 eV from measured ones on average, and anion vacancies' 0.5 eV."}}, "run_times": {"this_property": ["Our DFT code, r²SCAN single point, 2 runs (8 atoms): 7 s (60 k-points) and 16 s (200 k-points) on 4 vCPUs (AMD EPYC).", "Our DFT code, r²SCAN single point with band energies (8 atoms, 128 k-points, bands at 172 k-points): 19 s on 16 vCPUs (AMD EPYC).", "Our DFT code, r²SCAN single point with band energies (8 atoms, 128 k-points, bands at 5 k-points): 12 s on 4 vCPUs (AMD EPYC).", "Our DFT code, HSE06 single point with band energies (8 atoms, 75 k-points, bands at 2 k-points): 2.0 min on 16 vCPUs (AMD EPYC).", "Our DFT code, r²SCAN single point with band energies (8 atoms, 100 k-points, bands at 4 k-points): 14 s on 4 vCPUs (AMD EPYC).", "Our DFT code, r²SCAN DFPT Γ-point phonons, permittivity and Born charges with their ground state (8 atoms, 200 k-points, further k-points of its own for the field's response): 4.8 min on 16 vCPUs (AMD EPYC).", "pydefect, finite-size charge corrections, 33 runs: 2 to 3 s each on 4 vCPUs, summing to 76 s.", "Its runs, timed or not, include those on the perfect crystal, and the semilocal search for the defect's structures."]}}